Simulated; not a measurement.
{"formula": "Sr3Sc2O6", "space_group": "I4/mmm", "property": "point defect", "of": {"defect": "interstitial Sc"}, "method": {"name": "r²SCAN supercell at one k-point, searched from several starting structures in PBEsol, relaxed in VASP, given its energies by single points in our DFT code, corrected for its size, and set against HSE06's band edges", "program": "VASP 6.6.1 for the supercells' structures, with our DFT code for their energies, our DFT code for the band edges and the permittivity, and pydefect 0.10.1 for the correction", "known_error": "This sort of defect wasn't checked systematically, but donors' levels deeper than 0.1 eV were 0.4 eV from measured ones on average, and anion vacancies' 0.6 eV; formation energies were 0.5 eV off for Schottky and Frenkel pairs, nearly all in halides, and a like calculation of neutral oxygen vacancies was 0.8 eV off. All those tests but the oxygen vacancies' had VASP's energies for the supercells, and not our DFT code's. The cells weren't relaxed again in our DFT code, which would usually change the energies only slightly."}, "notes": ["Charges from +3 to +1 were calculated, in a supercell of 99 atoms whose images lie 12.2 Å apart. There, at one mean-value k-point, away from Γ, VASP relaxed eight defect structures with PBEsol, and then, with r²SCAN, the best at each charge that the defect held. A relaxation stops, often at its first step in the second functional, once it is predicted to gain under 4 meV more in the first or 8 meV in the second, and that gain is counted. One that runs out of steps may have up to 50 meV left. The size correction (after Kumagai and Oba) uses a static permittivity of 14 to 30 by axis.", "Where Sc has a partly filled d or f shell, its levels are less sure, since r²SCAN misplaces such a shell.", "Only its likeliest places were calculated, so a lower one may have been missed. Only the nearest neighbours are listed, so longer bonds may be left out. HSE06 often makes so wide a gap too narrow, by a few tenths of an eV or, in the widest, by over 2 eV, so levels may lie further from one edge or both than is given, and one just inside the true gap may be missed. The edges' error also passes into the formation energies of charged states, and of those with a shallow or localised carrier.", "The remaining notes are on the crystal's structure and ground state.", "The gap in r²SCAN is typically 20 to 30% too narrow, by our tests."], "caution": "Some of these results are doubtful; see the notes after them.", "values": {"host_band_gap_eV": 4.04, "stable_charges": [3, 2], "further_charges_may_be_stable": true, "transition_levels": [{"charges": "+3/+2", "above_valence_band_eV": null, "below_conduction_band_eV": null}], "formation_energy_with_fermi_level_at_valence_band_top_eV": {"+3": -6.96, "+2": null}, "formation_energy_with_fermi_level_in_mid_gap_eV": -0.9, "growth_for_these_energies": {"favours_the_defect": "most", "chemical_potentials_from_elements_at_0_K_eV": {"Sc": -0.86}, "in_equilibrium_with": ["the phases into which the crystal would decompose, in its place", "elemental Sr", "solid SrO from the Materials Project", "solid SrSc₂O₄ from the Materials Project"]}, "opposite_growth": {"chemical_potentials_from_elements_at_0_K_eV": {"Sc": -8.14}, "in_equilibrium_with": ["the phases into which the crystal would decompose, in its place", "O₂ gas at 1000 K and 1 bar", "solid SrO from the Materials Project", "solid SrSc₂O₄ from the Materials Project"], "adds_to_formation_energy_eV": 7.28}, "unpaired_electrons": {"+3": 0, "+2": 1}}, "structure": {"cell": {"a": 4.056, "c": 20.066}, "sites": [["Sr", "2a", 0, 0, 0], ["Sr", "4e", 0, 0, 0.1811], ["Sc", "4e", 0, 0, 0.3986], ["O", "4e", 0, 0, 0.3013], ["O", "8g", 0, 0.5, 0.0826]], "relaxed_in": "r²SCAN", "starting_structure": "a calculated one, made by putting other elements into a structure from the Materials Project or the Crystallography Open Database and relaxing it with the learned potential PET-OMat"}, "ground_state": {"method": "r²SCAN", "program": "our DFT code", "energy_above_hull_meV_per_atom": 35, "magnetic_order": "none"}, "notes_on_the_results": {"notes": ["Aligned by the mean electrostatic potential, HSE06's valence-band top lies 0.74 eV below r²SCAN's, and its conduction-band bottom 0.31 eV above r²SCAN's, whose gap is 3.00 eV with the supercell's settings. Unless it is said below, a deep level stays put while those edges move, so its depth changes by that edge's shift.", "The formation energies and levels are from single points in our DFT code with r²SCAN, at the same k-point, on the structures that VASP relaxed: the perfect cell's and the defect's at charges of +3, +2 and +1, and also as the trapped electron distorts it. The elements' energies are our DFT code's too, as the chemical potentials are. The structures, the spins, the orbitals that decide which states count, the band masses and the relaxation that follows a capture are VASP's. So are r²SCAN's own gap and band edges above.", "It isn't known whether the defect can turn negative.", "At a charge of +3, it has 4 O at 1.98 Å. At a charge of +2 the defect has the localised electron. It is shared by two Sc, which close from 4.10 to 3.96 Å and hold 28% and 19% of its orbital.", "These energies put the crystal 35 meV per atom above its competing phases of other formulas, so it is taken as level with them, which narrows the chemical potentials' range or fixes them. From its element at 0 K, whatever else that would form, it costs 0.86 eV less.", "The following capture's numbers are only for information, and aren't settled, since the energy of one of its two charges isn't. At a charge of +2 the defect can capture a hole from the valence-band top, which frees 2.88 eV. The atoms then move, by 6.4 amu^½ Å in mass-weighted distance, and give 0.44 eV to phonons, so the emission peaks at 2.44 eV. Of that relaxation, 0.28 eV is the correction for the cell's size, mostly for the ions' polarisation beyond it. The motion and its forces are only those within the cell. By the forces that set off that motion, the phonons' mean energy is 114 meV, and so the Huang–Rhys factor is 3.9. That makes the band 0.53 eV wide at half its height in the cold, and 0.53 eV at 300 K. The two states' parabolas cross 3.4 eV up, which is the classical barrier to capture without light. Any error in HSE06's gap passes into these energies.", "These further numbers aren't settled. By r²SCAN's own states, at +3, +2 and +1, without the trapped one, the metastable (+2/+1) lies 1.06 eV below the conduction-band bottom.", "At a charge of +2 the electron is loosely trapped. In our tests such ones came out up to 1.1 eV deeper than in HSE06, so that charge's energy and levels aren't settled. Whether a charge more negative than +2 is stable isn't known, since that turns on an energy that this method can't give.", "These numbers aren't settled, and are only for information. With the Fermi level at the valence-band top, the formation energy came out at −4.08 eV at a charge of +2, −0.17 eV or less at +1 and 3.84 eV or less at 0. A bound isn't a run's energy, but that of the next charge with a weakly bound carrier added. A localised carrier's energy is from an orbital of the distorted cell without it, and moves with its band edge from r²SCAN to HSE06. Counted from the valence-band top, the runs put the level (+3/+2) at 2.88 eV.", "O₂ is taken as no richer than at 1000 K and 1 bar, and all else is at 0 K. With the Fermi level less than 2.32 eV above the valence-band top its energy is below zero, so it would form until it had pushed the Fermi level back."]}, "run_times": {"this_property": ["Our DFT code, r²SCAN single point (11 atoms, 64 k-points): 7 s on 4 vCPUs (AMD EPYC).", "Our DFT code, HSE06 single point with band energies (11 atoms, 49 k-points, bands at 2 k-points): 30 s on 16 vCPUs (AMD EPYC).", "Our DFT code, r²SCAN single point with band energies (11 atoms, 147 k-points, bands at 4 k-points): 10 s on 4 vCPUs (AMD EPYC).", "Our DFT code, r²SCAN DFPT Γ-point phonons, permittivity and Born charges with their ground state (11 atoms, 64 k-points, further k-points of its own for the field's response): 15 s on 16 vCPUs (AMD EPYC).", "pydefect, finite-size charge corrections, 21 runs: 2 to 4 s each on 4 vCPUs, summing to 58 s.", "Our DFT code, r²SCAN single point, 5 runs (1 k-point): from 1.8 min (100 atoms, charged cell) to 4.3 min (100 atoms, spin-polarised, charged cell) on 4 vCPUs (Intel Xeon), summing to 12 min.", "Our DFT code, r²SCAN single point with band energies (11 atoms, 147 k-points, bands at 19 k-points): 15 s on 4 vCPUs (Intel Xeon).", "Its runs, timed or not, include those on the perfect crystal, and any on an element, but not those behind its hull of competing phases."]}}